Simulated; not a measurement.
{"formula": "PbMgCoF6", "space_group": "P-31c", "property": "magnetic ordering temperature, exchange couplings and magnons", "method": {"name": "r²SCAN+U (U = 2.3 eV on Co) fit to collinear orders' energies, with a classical Monte Carlo", "program": "The DFT code and UppASD 6.0.2", "known_error": "On oxides and fluorides with a U it was mostly too low, and came within a quarter of the measured ordering temperature for 7 of 9 in our first test but only 1 of 11 in a second, where it gave 0.1 to 2 times the measured one, and it was far too high for a ferromagnetic iodide."}, "notes": ["These values belong to the calculated collinear order, which may well not be the real one, and another order would have others.", "The couplings are from the energies of collinear orders, with the relaxed crystal held. 10 runs were made, in cells of up to 36 atoms. The k-meshes have 24 to 48 points.", "The model leaves out anisotropy, which can hold a collinear order against a small gain.", "The Curie–Weiss temperature is much rougher than an ordering temperature, and can have the wrong sign where couplings compete.", "A coupling's neighbours are the number of such pairs that an atom of its first site has, on average.", "With the same couplings, quantum spins S would have mean-field and Curie–Weiss temperatures (S + 1)/S times as large as these classical ones.", "With a U the couplings and magnons may still be too strong. Classical spins order too low, which can hide that in the temperature.", "The values leave out spin–orbit coupling.", "The remaining notes are on the crystal's structure and ground state.", "In our tests on five chlorides and bromides, the gap in r²SCAN with a U was up to 1.5 eV too narrow. We have tested no fluoride, whose gap may be several eV too narrow.", "r²SCAN+U can choose the wrong magnetic order, or give one to a crystal that really has none."], "caution": "Some of these results are doubtful; see the notes after them.", "values": {"curie_temperature_K": null, "mean_field_temperature_K": null, "curie_weiss_temperature_K": -0.65, "model_keeps_the_order": false, "magnon_bandwidth_meV": null, "mean_spins_with_what_they_induce_μB": {"Co": 3.0}, "chief_couplings": [{"pair": "Co–Co", "distance_Å": 5.34, "neighbours": 6, "J_meV": -0.02}, {"pair": "Co–Co", "distance_Å": 6.05, "neighbours": 6, "J_meV": 0.01}, {"pair": "Co–Co", "distance_Å": 8.07, "neighbours": 6, "J_meV": -0.02}]}, "structure": {"cell": {"a": 5.337, "c": 10.42}, "sites": [["Pb", "2b", 0, 0, 0], ["Mg", "2c", "1/3", "2/3", 0.25], ["Co", "2d", "2/3", "1/3", 0.25], ["F", "12i", 0.0079, 0.3696, 0.1458]], "relaxed_in": "r²SCAN+U (U = 2.3 eV on Co)", "starting_structure": "a calculated one from the Alexandria database"}, "ground_state": {"method": "r²SCAN+U", "program": "dft", "energy_above_hull_meV_per_atom": 25, "magnetic_order": "ferromagnetic", "kind_of_order_is_decided_in_this_method": false}, "notes_on_the_results": {"notes": ["They are fitted to E = −Σ J e·e over pairs of unit vectors, so a positive J favours parallel spins. There are 3 couplings, out to 8.1 Å, which take in those of longer bonds. The fit misses the energies by 0.00 meV per spin, where those energies span 0.16 meV per spin. One of the orders lies 0.16 meV per spin below the calculated order.", "All of one atom's couplings add up to: Co −0.17 meV.", "Cooled in UppASD, the model ends in another collinear order, 0.16 meV per spin below this order. In that state the Co–Co pairs at 5.34 Å that are parallel in this order have a mean cosine of −0.33, and the Co–Co pairs at 8.07 Å that are parallel in this order have a mean cosine of −1.00.", "In a classical Monte Carlo (UppASD) the cooled state orders at 0.44 K, against 0.62 K in mean field. Since that state isn't the collinear order that was calculated, neither of its temperatures is given as a value.", "The remaining notes are on the crystal's structure and ground state.", "The magnetic order is undecided, since the lowest states are too close to rank with confidence.", "The gap depends on the order: in r²SCAN+U and on the same k-points, another state, with opposed spins and no net moment, has a gap that is 0.09 eV wider."]}, "run_times": {"this_property": ["r²SCAN+U single point, 2 runs (18 atoms, 48 k-points, spin-polarised): 16 to 26 s each on 4 vCPUs (Intel Xeon).", "r²SCAN+U single point, 8 runs (36 atoms, spin-polarised): from 10 s to 37 s (both of those: 24 k-points) on 16 vCPUs, summing to 3.1 min.", "UppASD, classical Heisenberg Monte Carlo temperature scan with the model's ground state (2 spins and 18 couplings per cell, supercells of some thousands of spins): 35 s on 16 vCPUs (AMD EPYC).", "Together these used 61 vCPU-minutes."]}}